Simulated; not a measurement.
{"formula": "Ca3Al2Si3O12", "space_group": "Ia-3d", "property": "relaxed structure and ground state", "method": {"name": "rVV10", "program": "VASP 6.6.1", "in_general": "The crystal is relaxed with density functional theory in VASP, a plane-wave PAW code, using rVV10, a nonlocal van der Waals functional, with spin. DFT starts from a learned potential's guess (PET-MAD or PET-OMat) where that lies near the starting structure, and from the starting structure too where the guess goes far. A few collinear magnetic orders are tried wherever a moment survives, and the relaxation keeps the starting symmetry unless such an order lowers it. All this is at 0 K, for perfectly ordered crystals, without zero-point energy, spin–orbit coupling or a Hubbard U. VASP gives the energies, forces and stresses, and our own optimiser moves the atoms and the cell, with the stress corrected for the finite cutoff."}, "structure": {"cell": {"a": 11.96}, "sites": [["Ca", "24c", 0.125, 0, 0.25], ["Al", "16a", 0, 0, 0], ["Si", "24d", 0.375, 0, 0.25], ["O", "96h", 0.0379, 0.0457, 0.6513]], "relaxed_in": "rVV10", "starting_structure": "a measured one from the Crystallography Open Database", "before_relaxation": {"space_group": "Ia-3d", "cell": {"a": 11.847}, "sites": [["Ca", "24c", 0.125, 0, 0.25], ["Al", "16a", 0, 0, 0], ["Si", "24d", 0.375, 0, 0.25], ["O", "96h", 0.0382, 0.0453, 0.6514]]}}, "values": {"volume_Å3_per_atom": 10.69, "density_g_per_cm3": 3.5, "formation_energy_eV_per_atom": -3.214, "band_gap_eV": 4.87, "least_direct_gap_eV": 4.87, "magnetic_order": "none"}, "measured": ["Measured at 293 K: a = 11.847 Å (Geiger and Armbruster, American Mineralogist 82, 740, 1997; COD 9001868). The relaxed volume is 2.9% larger. In the measured cell, the relaxed fractional coordinates put every atom within 0.01 Å of its measured place."], "notes_on_the_results": {"notes": ["Relaxed Ca₃Al₂Si₃O₁₂: space group Ia-3d, 80 atoms in the primitive cell, 10.69 Å³ per atom, 3.50 g/cm³", "Neighbours: Ca has 8 O (4 at 2.34 and 4 at 2.50 Å). Al has 6 O at 1.94 Å [AlO₆ octahedron]. Si has 4 O at 1.67 Å [SiO₄ tetrahedron, angles 103 to 113°]. O has 1 Si at 1.67 Å, 1 Al at 1.94 Å (Si–O–Al 135°) and 2 Ca at 2.34 and 2.50 Å. The shortest Ca–Si distance is 2.99 Å, Ca–Al 3.34 Å, Al–Si 3.34 Å, Ca–Ca 3.66 Å and Si–Si 3.66 Å.", "Formation energy: −3.214 eV per atom, from fcc Ca (space group Fm-3m), fcc Al (space group Fm-3m), Si (space group Fd-3m) and O₂ molecules.", "Magnetism: no moments survive from a start with parallel spins.", "Band gap (rVV10): 4.87 eV, direct, at Γ."]}, "run_times": {"this_calculation": ["The learned potential PET-MAD, first guess at the structure, which DFT may not use (80 atoms): 11 s on 4 vCPUs (Intel Xeon).", "VASP, rVV10 single point, 2 runs (80 atoms): 6.5 min (2×2×2 k-mesh, spin-polarised, light settings) and 6.7 min (3×3×3 k-mesh) on 32 vCPUs (Intel Xeon).", "The learned potential PET-OMat, finite-difference Hessian to precondition DFT's relaxation (80 atoms): 12 s on 4 vCPUs (AMD EPYC).", "VASP, rVV10 relaxation (80 atoms, 2×2×2 k-mesh, 3 steps): 10 min on 32 vCPUs (AMD EPYC).", "VASP, rVV10 single point with band energies (80 atoms, 3×3×3 k-mesh, bands at 10 k-points): 10 min on 32 vCPUs (Intel Xeon).", "Together these used 18 vCPU-hours."]}}